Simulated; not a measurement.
{"formula": "La3Ag2Zn7", "space_group": "R-3m", "property": "orbital make-up of the electronic states", "method": {"name": "r²SCAN, with Löwdin's projections of the states", "program": "our DFT code", "known_error": "In our tests on 61 crystals, our DFT code and VASP agreed within 0.05 eV on a centre and 1 point on a share nine times in ten, but another choice of orbitals often changes a share by 10 to 60% of itself, and typically moves a centre by 0.1 eV, or by 0.3 for an early metal's d and 0.7 for a metal's p."}, "notes": ["Our DFT code projects the states on free atoms' orbitals, made orthogonal by Löwdin's method, and our own script averages over energy, so counts and shares are approximate.", "A shell's centre is the mean energy of the middle 80% of its filled states, over all its element's atoms, and its marks are the means around their 10% and 90% points. Its count includes its share of the bonds, so a formally empty shell has one too.", "In our tests against measurement (in arXiv:1505.05245 and arXiv:2007.11150), r²SCAN put the d states of Zn and Cd 1.6 to 3.2 eV too high.", "Energies are from the Fermi level, and states are counted down to −12 eV, or −17 for La 5d and Zn 3d. A shell may have gaps between its marks, so its centre is a mean and needn't be a level. Weight in a distant band can pull a mark far out, and the centre too.", "Densities of states are of both spins, and are converged to about 5%, except beside narrow peaks and in dips. Those at the Fermi level are averaged over about 0.1 eV, so beside a steep edge they take in its tail.", "The rest of the states lies in shells that aren't named, such as most elements' outer s, or in no orbital, as between the atoms. Most metals' empty p shells aren't projected on, so their neighbours' counts and shares take in part of that weight.", "The d shell of La is wide enough to take in part of the neighbours' states, so its weight in the filled states and at the Fermi level can be too high.", "The f shell of La is empty in the free atom, so its count is mixed in from other states, and its weight in the filled states and at the Fermi level depends much on the projection."], "values": {"filled_shells": {"La 5d": {"electrons_per_atom": 2.9, "centre_eV": -1.87, "lower_mark_eV": -6.0, "upper_mark_eV": -0.3}, "La 4f": {"electrons_per_atom": 0.2, "centre_eV": -1.3, "lower_mark_eV": -5.4, "upper_mark_eV": -0.1}, "Ag 4d": {"electrons_per_atom": 9.8, "centre_eV": -5.24, "lower_mark_eV": -6.3, "upper_mark_eV": -4.4}, "Zn 3d": {"electrons_per_atom": 10.0, "centre_eV": -7.31, "lower_mark_eV": -7.7, "upper_mark_eV": -6.9}}, "states_at_the_fermi_level_per_eV_per_atom": 0.56, "mean_states_per_eV_per_atom_in_ranges_from_the_fermi_level": {"−1.5 to 0 eV": 0.51, "−0.3 to 0 eV": 0.55, "0 to 0.3 eV": 0.61, "0 to 1.5 eV": 0.53}, "shares_at_the_fermi_level_percent": {"La 5d": 52, "La 4f": 6, "Ag 4d": 1, "Zn 3d": 1, "the rest": 39}, "states_at_the_fermi_level_per_eV_per_atom_of_its_element": {"La 5d": 1.16, "La 4f": 0.14, "Ag 4d": 0.046, "Zn 3d": 0.012}}, "structure": {"cell": {"a": 5.565, "c": 26.926}, "sites": [["La", "3a", 0, 0, 0], ["La", "6c", 0, 0, 0.1459], ["Ag", "6c", 0, 0, 0.3344], ["Zn", "3b", 0, 0, 0.5], ["Zn", "18h", 0.1663, 0.8337, 0.2513]], "relaxed_in": "r²SCAN", "starting_structure": "a calculated one from the Alexandria database"}, "ground_state": {"method": "r²SCAN", "program": "our DFT code", "energy_above_hull_meV_per_atom": 54, "magnetic_order": "none"}, "notes_on_the_results": {"notes": ["Within 1.5 eV of the Fermi level the density of states, per eV and atom and averaged over about 0.1 eV, is highest (0.75) at −0.55 eV. It stays above half of that from −1.13 to +1.08 eV. Within 1.5 eV of the Fermi level it is lowest (0.28) at the lower end of that range."]}, "run_times": {"this_property": ["Our DFT code, r²SCAN single point with density of states (12 atoms, 8×8×8 k-mesh, 14×14×14 k-mesh for the density of states): 53 s on 16 vCPUs (AMD EPYC)."]}}